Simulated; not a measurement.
{"formula": "Al2Si4O10(O2)", "space_group": "P-1", "property": "band gap", "method": {"name": "HSE06, without phonons or spin–orbit coupling, but for the values that name the coupling", "program": "dft"}, "notes": ["HSE06's band edges were sought on its k-mesh, at points where the ground state's bands lie at or near their edges, and where its own levels pointed to a narrower gap. So a place that symmetry doesn't fix is usually taken from those bands, and is only rough.", "Coordinates of k are in the reciprocal axes of the conventional cell."], "values": {"band_gap_eV": 5.71, "gap_type": "indirect, but nearly direct", "valence_top_at": "near k = (0.33, −0.31, 0.03)", "conduction_bottom_at": "zone-boundary point k = (0, 0, 0.5)", "least_direct_gap_eV": 5.73, "least_direct_gap_at": "zone-boundary point k = (0, 0, 0.5)", "band_gap_with_spin_orbit_eV": 5.71}, "structure": {"cell": {"a": 5.214, "b": 5.222, "c": 9.274, "alpha": 85.96, "beta": 79.53, "gamma": 60.08}, "sites": [["Al", "2i", 0.1857, 0.1854, -0.0002], ["Si", "2i", 0.2394, 0.5065, 0.7033], ["Si", "2i", 0.4151, 0.1499, 0.2978], ["O", "2i", 0.0569, 0.9217, 0.072], ["O", "2i", 0.0624, 0.2839, 0.3643], ["O", "2i", 0.1394, 0.4959, 0.8802], ["O", "2i", 0.3937, 0.174, 0.6367], ["O", "2i", 0.4724, 0.6288, 0.6655], ["O", "2i", 0.4591, 0.1028, 0.1205]], "relaxed_in": "r²SCAN+rVV10", "starting_structure": "a calculated one from the Alexandria database"}, "ground_state": {"method": "r²SCAN+rVV10", "program": "dft", "energy_above_hull_meV_per_atom": 82, "band_gap_eV": 3.86, "magnetic_order": "none"}, "notes_on_the_results": {"notes": ["Spin–orbit coupling doesn't change the gap in r²SCAN on this structure, and so is taken not to change HSE06's."], "on_the_method": {"known_error": "In our tests on crystals other than halides to which it gave 4 to 6 eV, HSE06 missed 14 measured band gaps by 0.4 eV on average, nearly always too narrow, and 28 edges of absorption by as much, either way."}}, "run_times": {"this_property": ["HSE06 single point with band energies (18 atoms, 32 k-points, bands at 2 k-points): 11 s on 16 vCPUs (AMD EPYC).", "r²SCAN single point, 2 runs (18 atoms): 10 s (60 k-points) and 23 s (196 k-points) on 4 vCPUs (Intel Xeon 6975P-C).", "r²SCAN single point with band energies, 2 runs (18 atoms, 60 k-points): 9 s (bands at 22 k-points) and 62 s (bands at 133 k-points) on 4 vCPUs (AMD EPYC).", "r²SCAN+SOC single point with band energies (18 atoms, 60 k-points, with a search for the band edges over many further k-points): 21 s on 16 vCPUs (AMD EPYC).", "Together these used 15 vCPU-minutes.", "Of these, the runs added for a study of the band edges with spin–orbit coupling (methods run: r²SCAN, r²SCAN+SOC) used 13 vCPU-minutes.", "A calculation may also rest on runs that weren't added for it."]}}